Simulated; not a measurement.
{"formula": "Mn6RhPt", "space_group": "P4/mmm", "property": "electric field gradients and quadrupole couplings", "method": {"name": "r²SCAN", "program": "dft", "known_error": "These runs use the DFT code's usual PAW data, as the ground state did."}, "notes": ["The gradients are for atoms at rest. Vzz is the tensor's principal value of largest size. A coupling is the size of eQVzz/h, for the isotope's tabulated quadrupole moment Q (Stone, IAEA, INDC(NDS)-0833, 2021). A site's number counts its element's sites in the structure's order.", "Spin–orbit coupling is left out, which can move the gradients at and beside Pt. In our tests it moved some heavy elements' by next to nothing, and Bi's in Bi₂Se₃ by over half.", "We haven't compared a gradient at Pt with measurement, so the known error doesn't cover it.", "The remaining notes are on the crystal's structure and ground state.", "r²SCAN can give a metal moments that are too large, or that the real one lacks, and can choose the wrong order.", "r²SCAN's large moments on Mn made several metals' volumes over 5% too large in our tests."], "caution": "Some of these results are doubtful; see the notes after them.", "structure": {"cell": {"a": 3.842, "c": 7.692}, "sites": [["Mn", "1a", 0, 0, 0], ["Mn", "1b", 0, 0, 0.5], ["Mn", "4i", 0, 0.5, 0.2472], ["Rh", "1c", 0.5, 0.5, 0], ["Pt", "1d", 0.5, 0.5, 0.5]], "relaxed_in": "r²SCAN", "starting_structure": "a calculated one from the Materials Project"}, "values": {"sites": {"Mn1": {"Vzz_1e21_V_per_m2": 2.7, "asymmetry": 0.21, "isotope": "55Mn", "quadrupole_coupling_size_MHz": 21.5, "highest_NQR_line_MHz": 6.4}, "Mn2": {"Vzz_1e21_V_per_m2": 2.77, "asymmetry": 0.01, "isotope": "55Mn", "quadrupole_coupling_size_MHz": 22.1, "highest_NQR_line_MHz": 6.63}, "Mn3": {"Vzz_1e21_V_per_m2": 2.72, "asymmetry": 0.1, "isotope": "55Mn", "quadrupole_coupling_size_MHz": 21.7, "highest_NQR_line_MHz": 6.49}, "Rh": {"Vzz_1e21_V_per_m2": -4.15, "asymmetry": 0.11}, "Pt": {"Vzz_1e21_V_per_m2": -13.0, "asymmetry": 0.1, "Vzz_axis": "at right angles to c"}}}, "ground_state": {"method": "r²SCAN", "program": "dft", "energy_above_hull_meV_per_atom": null, "magnetic_order": "ferrimagnetic"}, "notes_on_the_results": {"notes": ["By Löwdin's projections in the DFT code, Pt's d orbitals hold 9.10 electrons, and dxy + dx²−y² − (dxz + dyz)/2 − dz² is −0.01, with z along the axis of Vzz. These counts move charge from anions to cations, so they compare only between sites with like neighbours, and to about 0.03 electron. A positive imbalance makes Vzz more positive, but uneven p orbitals, which aren't counted, often outweigh it.", "The gradient at Pt is what is left of large parts that cancel.", "At Mn1, Mn2, Mn3 and Rh, a coarser mesh of k-points may change the gradient by up to a quarter, or by 0.04 × 10²¹ V/m² where it is small.", "The gradients are those of the magnetic state, whose order, uneven filling of the orbitals or slight distortion can give a site a gradient or an asymmetry that the structure's symmetry forbids. Where it makes a site's atoms differ, the largest is given. Vzz runs from +0.13 to +2.72 at Mn3. An NQR line leaves out the hyperfine field of that order, which would split it.", "The remaining notes are on the crystal's structure and ground state.", "A non-collinear magnetic order, of which none was calculated, is likely to be lower.", "In its magnetic order, a distortion strains the crystal by up to 0.3%, which is averaged out in the structure that is given.", "We don't give the energy above the hull, which is in doubt."]}, "run_times": {"this_property": ["r²SCAN single point with electric field gradients (8 atoms, 3,564 k-points, spin-polarised): 58 s on 16 vCPUs (Intel Xeon).", "r²SCAN single point with electric field gradients on a coarser k-mesh as a check (8 atoms, 1,584 k-points, spin-polarised): 74 s on 16 vCPUs (Intel Xeon).", "r²SCAN single point (8 atoms, 800 k-points, spin-polarised): 51 s on 16 vCPUs (Intel Xeon).", "Together these used 49 vCPU-minutes."]}}